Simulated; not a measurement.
{"formula": "Ra2HgF8", "space_group": "Immm", "property": "electric field gradients and quadrupole couplings", "method": {"name": "r²SCAN", "program": "dft", "known_error": "These runs use the DFT code's usual PAW data, as the ground state did."}, "notes": ["The gradients are for atoms at rest. Vzz is the tensor's principal value of largest size. A coupling is the size of eQVzz/h, for the isotope's tabulated quadrupole moment Q (Stone, IAEA, INDC(NDS)-0833, 2021). A site's number counts its element's sites in the structure's order.", "Spin–orbit coupling is left out, which can move the gradients at and beside Hg. In our tests it moved some heavy elements' by next to nothing, and Bi's in Bi₂Se₃ by over half.", "We haven't compared a gradient at Ra and Hg with measurement, so the known error doesn't cover it.", "The gradients are those of the magnetic state, whose order, uneven filling of the orbitals or slight distortion can give a site a gradient or an asymmetry that the structure's symmetry forbids. Where it makes a site's atoms differ, the largest is given. An NQR line leaves out the hyperfine field of that order, which would split it.", "The remaining notes are on the crystal's structure and ground state.", "Nearly all the compounds of Ra from which the hull is built are copies of like elements' compounds, so a missing competing phase is likelier than usual.", "Without a U, r²SCAN can turn an insulating oxide or halide with moments into a metal.", "r²SCAN can give a metal moments that are too large, or that the real one lacks, and can choose the wrong order."], "caution": "Some of these results are doubtful; see the notes after them.", "structure": {"cell": {"a": 4.784, "b": 5.442, "c": 13.838}, "sites": [["Ra", "4i", 0, 0, 0.3324], ["Hg", "2a", 0, 0, 0], ["F", "4h", 0, 0.2639, 0.5], ["F", "4j", 0.5, 0, 0.2282], ["F", "8l", 0, 0.2415, 0.1087]], "relaxed_in": "r²SCAN", "starting_structure": "a guess, made by putting other elements into another crystal's structure, with its cell estimated from like compounds, by learned potentials and a fit to DFT's volumes"}, "values": {"sites": {"Ra": {"Vzz_1e21_V_per_m2": -5.4, "asymmetry": 0.75}, "Hg": {"Vzz_1e21_V_per_m2": 8.09, "asymmetry": 0.48, "Vzz_axis": "along b", "isotope": "201Hg", "quadrupole_coupling_size_MHz": 75.7, "highest_NQR_line_MHz": 39.3}, "F1": {"Vzz_1e21_V_per_m2": 8.31, "asymmetry": 0.23}, "F2": {"Vzz_1e21_V_per_m2": -1.3, "asymmetry": 0.36}, "F3": {"Vzz_1e21_V_per_m2": 23.7, "asymmetry": 0.04}}}, "ground_state": {"method": "r²SCAN", "program": "dft", "energy_above_hull_meV_per_atom": 15, "magnetic_order": "ferromagnetic", "kind_of_order_is_decided_in_this_method": false}, "notes_on_the_results": {"notes": ["At Ra, F1, F2 and F3, a coarser mesh of k-points may change the gradient by up to a quarter, or by 0.04 × 10²¹ V/m² where it is small.", "The remaining notes are on the crystal's structure and ground state.", "The magnetic order is undecided, since the lowest states are too close to rank with confidence."]}, "run_times": {"this_property": ["r²SCAN single point with electric field gradients, 2 runs (11 atoms, 1,125 k-points, spin-polarised): 25 to 46 s each on 16 vCPUs (Intel Xeon).", "r²SCAN single point with electric field gradients on a coarser k-mesh as a check, 2 runs (11 atoms, 480 k-points, spin-polarised): 36 to 85 s each on 4 vCPUs (Intel Xeon).", "Together these used 27 vCPU-minutes."]}}